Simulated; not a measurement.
{"formula": "NbBrCl3", "space_group": "C2/m", "property": "band gap", "method": {"name": "HSE06, without phonons or spin–orbit coupling, but for the values that name the coupling", "program": "dft", "known_error": "We have no test on such crystals, and in our tests on other compounds of early transition metals HSE06 was usually wider than the measured gap, mostly an edge of absorption, by 0.4 to 1.0 eV."}, "notes": ["HSE06's band edges were sought on its k-mesh, at points where the ground state's bands lie at or near their edges, and where its own levels pointed to a narrower gap. So a place that symmetry doesn't fix is usually taken from those bands, and is only rough.", "Coordinates of k are in the reciprocal axes of the conventional cell."], "values": {"band_gap_eV": 1.99, "gap_type": "indirect", "valence_top_at": "near k = (0.44, 0, −0.56)", "conduction_bottom_at": "Γ", "least_direct_gap_eV": 2.03, "least_direct_gap_at": "Γ", "band_gap_with_spin_orbit_eV": 1.98}, "structure": {"cell": {"a": 12.028, "b": 6.909, "c": 8.225, "beta": 131.37}, "sites": [["Nb", "4g", 0, 0.2215, 0], ["Br", "4i", 0.226, 0, 0.1912], ["Cl", "4i", 0.3172, 0, 0.8438], ["Cl", "8j", 0.0275, 0.2431, 0.3055]], "relaxed_in": "r²SCAN+rVV10", "starting_structure": "a calculated one from the Open Quantum Materials Database"}, "ground_state": {"method": "r²SCAN+rVV10", "program": "dft", "energy_above_hull_meV_per_atom": 3, "band_gap_eV": 1.21, "magnetic_order": "none"}, "notes_on_the_results": {"notes": ["The gap with spin–orbit coupling is HSE06's, less the 0.01 eV that the coupling takes from the gap in r²SCAN on this structure."]}, "run_times": {"this_property": ["HSE06 single point with band energies (10 atoms, 4×4×4 k-mesh, bands at 1 k-point): 10 s on 16 vCPUs (AMD EPYC).", "r²SCAN single point, 2 runs (10 atoms): 8 s (144 k-points) and 14 s (45 k-points) on 4 vCPUs.", "r²SCAN single point with band energies, 2 runs (10 atoms, 45 k-points): 5 s (bands at 16 k-points) and 9 s (bands at 69 k-points) on 4 vCPUs (AMD EPYC).", "r²SCAN+SOC single point with band energies (10 atoms, 45 k-points, with a search for the band edges over many further k-points): 15 s on 16 vCPUs (Intel Xeon).", "Together these used 9.1 vCPU-minutes.", "Of these, the runs added for a study of the band edges with spin–orbit coupling (methods run: r²SCAN, r²SCAN+SOC) used 6.4 vCPU-minutes.", "A calculation may also rest on runs that weren't added for it."]}}